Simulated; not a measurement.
{"formula": "Hf2NbB2", "space_group": "P4/mbm", "property": "Bader charges", "method": {"name": "r²SCAN, with Bader's analysis of the density", "program": "our DFT code", "known_error": "In our tests on over 100 crystals, our DFT code's and VASP's mean charges of an element differed by 0.01 e in the median, and by about 0.3 e at most, in perchlorates, where our DFT code's match a calculation with all the electrons."}, "notes": ["A Bader charge is not an oxidation state: in a salt it's usually smaller, and in an alloy it also counts how the atoms share the space.", "Our own script averages the atoms' charges, and gives any maximum of the density on a bond between two like atoms of a non-metal or metalloid to those atoms.", "Electrons between the atoms, as in an electride, count as an atom's unless the density has a maximum there.", "The values leave out spin–orbit coupling."], "structure": {"cell": {"a": 6.389, "c": 3.405}, "sites": [["Hf", "4g", 0.1826, 0.6826, 0], ["Nb", "2b", 0, 0, 0.5], ["B", "4h", 0.3984, 0.8984, 0.5]], "relaxed_in": "r²SCAN", "starting_structure": "a calculated one from the Alexandria database"}, "values": {"mean_charges_e": {"Hf": 1.4, "Nb": 0.2, "B": -1.5}, "mean_basin_volumes_Å3": {"Hf": 13.3, "Nb": 17.0, "B": 12.9}}, "ground_state": {"method": "r²SCAN", "program": "our DFT code", "energy_above_hull_meV_per_atom": 97, "magnetic_order": "none"}, "run_times": {"this_property": ["Our DFT code, r²SCAN single point with Bader charges (10 atoms, 648 k-points): 43 s on 4 vCPUs (Intel Xeon)."]}}